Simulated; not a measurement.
{"property": "formation energy and charge levels of a defect in a 2D semiconductor or insulator", "host": "monolayer WSe₂ (2H)", "formula": "WSe2", "defect": "Br on a site of Se", "symbol": "Br_Se", "series": ["Atoms on a site of Se, in monolayer WSe₂, with what is put in changing", "Monolayers with Br on the site of an anion, with the host changing", "Br_Se in monolayer WSe₂, with the biaxial strain changing"], "method": "Plane-wave PAW DFT in our DFT code, on a free-standing monolayer that repeats only in its plane, with no symmetry and no vibrations. r²SCAN+rVV10 made 59 rough relaxations in a cell of 48 sites at one k-point, from different sites, remade bonds, random moves and net spins, and from the lowest neutral shapes among 120 relaxations in the learned potential PET-MAD and in another. r²SCAN+rVV10 relaxed the lowest few at each charge in the main cell of 108 sites at Γ, and HSE06, which has no dispersion here, relaxed the lowest few of those, and each charge's shape at the next. r²SCAN+rVV10 also tried HSE06's lowest. rev-vdW-DF2 relaxed only r²SCAN+rVV10's lowest, or failing that HSE06's. Each of these three functionals has its own lattice, which is held. Forces were brought under 0.025 eV/Å. The charges from −2 to +2 were tried. The screened hybrid is a single point on HSE06's structure. It is r²SCAN with a share of exact exchange that follows the sheet's calculated screening, from 6% at short range to 100% at long range. Spin–orbit coupling is only in the values that name it, which are single points with any moment along the normal. Each listed charge's lowest state in the main cell was tested by our DFT code's search for lower electronic states. A charged cell is corrected to a lone defect by our own form of the dielectric-slab correction (after Komsa and others, Phys. Rev. X 4, 031044), with r²SCAN+rVV10's static polarisabilities and the far atoms' potentials.", "lab_check_and_known_error": "This kind missed its lab check for levels, sites and ionisation energies, and passed it for the type of doping. The levels were measured by tunnelling in Mo and W dichalcogenides on substrates, while these sheets are free, and are themselves uncertain by 0.1 to 0.35 eV. With spin–orbit shifts added, HSE06's one-electron levels missed 21 measured depths by 0.30 eV on average (14% of the gap, against a mark of 10%), mostly by being shallower, and ordered 87% of clearly different pairs rightly. Its charge transition levels missed 12 by 0.29 eV (15%), the screened hybrid's by 0.27 (14%), and both ordered only 55% rightly. HSE06 had the measured type of doping in 24 of 26 cases, and the site, shape or spin in 10 of 14, some of them measured on thicker crystals, and two hosts' ionisation energies missed by 3% on average. Before doubtful measurements were set aside those were 25 of 29, 10 of 15 and, for three hosts, 6%. No formation energy was checked against a measurement. In r²SCAN+rVV10, and mostly in Mo and W dichalcogenides, a cell about twice as large moved formation energies and levels by 0.02 eV on average (under 1% of the mean energy or gap), though a shallow carrier's can move by 0.2. In that functional VASP repeated 49 formation energies to 0.02 eV on average (0.7% of their mean size), and 99 levels to under 0.01 eV (0.3% of the gap). In 59 cases from across this kind, a search with three times the starts found an HSE06 state that was over 0.1 eV lower (4% of a typical gap) at 10 of 195 charges, by up to 0.85 eV, though at none in a Mo or W dichalcogenide.", "definitions": "A defect counts as named while its guests stay near their sites and no other atom leaves its own by most of a bond. Other defects of the same atoms, such as swaps, weren't searched in full. Charge transition levels are thermodynamic, between the lowest shapes and spins found at each charge, and include the weakly screened energy of charging a sheet in vacuum. Of the band gaps, only the screened hybrid's and G₀W₀'s have that energy too, so a level just beyond another method's edge (a negative depth) can be inside a free sheet's gap. The screened hybrid's depths can be a few tenths of an eV too large, as its gap is mostly wider than G₀W₀'s and lacks spin–orbit coupling. A substrate or a dielectric would narrow the gap, and make donors and acceptors shallower. A carrier spreads over the cell if its mean weight on the outer half of the atoms is over 60% of that on all. A charge that is only such a carrier isn't counted, and a method that doesn't hold a charge has no value for its levels. A defect that is positive at mid-gap acts as a donor, and one that is negative as an acceptor, while a neutral one may still be a deep trap. There two charges are given where a level lies within 0.1 eV, and a neutral defect's spread carrier counts as given up. The screening length is 2π times the in-plane polarisability. One-electron levels are Kohn–Sham eigenvalues above that method's valence band, aligned by the far atoms with no charge correction. They're among the ten bands on either side of the last filled one, less those that spread over the cell. Without spin or spin–orbit coupling each holds two electrons. HSE06's solid reservoirs have r²SCAN+rVV10's cells, which are scaled to its own minimum unless they hold layers, chains or molecules. In a limit that is rich in one of the host's elements, the monolayer sets the other's, and no further compound is considered. A method in which the monolayer is unstable against its elements has no such limits. Heights count from the bent sheet, and nearest atoms are in Å from the defect's middle, with z along the normal. Moments are Hirshfeld's. A small v is a vacancy.", "notes": ["Br_Se(-1) is counted, in r²SCAN+rVV10 and the runs that start from it, with another shape. There: One Br lies 0.49 Å outwards from a site of Se, with 3 W at 2.72 Å. Of the host's atoms, these have drawn together: W–W from 3.30 to 2.93 Å (×2) and W–W from 3.30 to 2.94 Å.", "At the charge +2, r²SCAN+rVV10 didn't hold a further hole at the defect.", "In HSE06 the level to the charge -2 lies well inside the conduction band, and isn't listed."], "host_values": {"lattice_constants_Å": {"HSE06": [3.287], "r²SCAN+rVV10": [3.299], "rev-vdW-DF2": [3.304]}, "bonds_in_HSE06_Å": {"W–Se": [2.52]}, "band_gap_eV": {"HSE06": 2.08, "screened hybrid": 2.58, "r²SCAN+rVV10": 1.7, "rev-vdW-DF2": 1.6, "r²SCAN+rVV10 with spin–orbit coupling": 1.41, "G₀W₀ from r²SCAN, on HSE06's structure": 2.35}, "valence_band_from_the_vacuum_eV": {"HSE06": -5.47, "screened hybrid": -5.77, "r²SCAN+rVV10": -5.34, "rev-vdW-DF2": -5.31, "r²SCAN+rVV10 with spin–orbit coupling": -5.09}, "static_screening_length_in_r²SCAN+rVV10_Å": 44.1, "formation_energy_eV_per_formula_unit": {"HSE06": -1.94, "r²SCAN+rVV10": -1.62, "rev-vdW-DF2": -1.48}}, "formation_energy_when_neutral_eV": {"from solid Br (Cmce) and solid Se (P3_121)": {"HSE06": 1.94, "r²SCAN+rVV10": 1.84, "rev-vdW-DF2": 1.8}, "on the two limits": "They are lower bounds, since a guest's own compounds with the host's elements may form first, which can raise them by several eV.", "W-rich, with Br from solid Br (Cmce)": {"HSE06": 0.96, "r²SCAN+rVV10": 1.03, "rev-vdW-DF2": 1.06}, "Se-rich, with Br from solid Br (Cmce)": {"HSE06": 1.94, "r²SCAN+rVV10": 1.84, "rev-vdW-DF2": 1.8}}, "charge_with_the_Fermi_level_at_mid_gap": {"HSE06": "+1", "screened hybrid": "+1", "r²SCAN+rVV10": "+1", "rev-vdW-DF2": "+1"}, "charges_stable_within_the_gap": {"HSE06": [1, 0], "screened hybrid": [1, 0, -1]}, "charge_transition_levels": [{"transition": "(+1/0)", "from_the_vacuum_eV": {"HSE06": -4.15, "screened hybrid": -4.2, "r²SCAN+rVV10": -4.21, "rev-vdW-DF2": -4.26, "r²SCAN+rVV10 with spin–orbit coupling": -4.21}, "above_the_valence_band_eV": {"HSE06": 1.33, "screened hybrid": 1.57, "r²SCAN+rVV10": 1.14, "rev-vdW-DF2": 1.06, "r²SCAN+rVV10 with spin–orbit coupling": 0.87}, "below_the_conduction_band_eV": {"HSE06": 0.75, "screened hybrid": 1.01, "r²SCAN+rVV10": 0.57, "rev-vdW-DF2": 0.54, "r²SCAN+rVV10 with spin–orbit coupling": 0.54}}, {"transition": "(0/-1)", "caution": "Some of these results are doubtful; see the notes after them.", "from_the_vacuum_eV": {"HSE06": -3.38, "screened hybrid": -3.48, "r²SCAN+rVV10": -3.59, "rev-vdW-DF2": -3.79, "r²SCAN+rVV10 with spin–orbit coupling": -3.6}, "above_the_valence_band_eV": {"HSE06": 2.09, "screened hybrid": 2.29, "r²SCAN+rVV10": 1.76, "rev-vdW-DF2": 1.52, "r²SCAN+rVV10 with spin–orbit coupling": 1.49}, "below_the_conduction_band_eV": {"HSE06": -0.02, "screened hybrid": 0.29, "r²SCAN+rVV10": -0.06, "rev-vdW-DF2": 0.08, "r²SCAN+rVV10 with spin–orbit coupling": -0.08}, "notes_on_the_results": {"caution": ["At the charge -1, r²SCAN+rVV10 has another shape or spin than HSE06, and rev-vdW-DF2 starts from that."]}}], "agreement_of_the_methods": "HSE06, r²SCAN+rVV10 and rev-vdW-DF2 agree on the sign of the formation energy from the elements, and span 0.14 eV, or 7% of the largest. HSE06, screened hybrid, r²SCAN+rVV10 and rev-vdW-DF2 agree on its charge at mid-gap. From the vacuum, the 4 functionals' (+1/0) levels span 0.11 eV, or 5% of HSE06's gap. From the vacuum, the 4 functionals' (0/-1) levels span 0.41 eV, or 20% of HSE06's gap.", "states": [{"charge": 1, "method": "HSE06", "net_spin_μB": 0, "structure": "One Br lies 0.06 Å outwards from a site of Se, with 3 W at 2.58 Å.", "Bader_charges_e": ["Br -0.43"], "one_electron_levels_in_the_gap_eV": {"HSE06": [], "r²SCAN+rVV10 with spin–orbit coupling": ["1.23 (×2): empty"]}, "charge_correction_eV": 0.76, "nearest_atoms": ["Br 0.00 0.00 1.74", "W 0.00 -1.92 0.02", "W -1.67 0.96 0.02", "W 1.67 0.96 0.02", "Se 0.00 0.00 -1.61", "Se -1.65 2.87 1.68", "Se 1.65 -2.87 1.68", "Se 3.31 0.00 1.68", "Se -3.31 0.00 1.68", "Se -1.65 -2.87 1.68", "Se 1.65 2.87 1.68"]}, {"charge": 0, "method": "HSE06", "net_spin_μB": 1, "structure": "One Br lies 0.26 Å outwards and 0.16 Å sideways from a site of Se, with 3 W at 2.62 (×2) and 2.95 Å.", "largest_moments_μB": ["W 0.66", "Br 0.11", "W 0.08", "W 0.08"], "Bader_charges_e": ["Br -0.47"], "one_electron_levels_in_the_gap_eV": {"HSE06": ["1.00: up, filled, 61% on W, 25% on Se, 14% on Br"], "r²SCAN+rVV10 with spin–orbit coupling": ["0.92: filled"]}, "nearest_atoms": ["Br 0.00 0.00 1.93", "W -1.65 0.80 0.06", "W 1.65 0.80 0.06", "W 0.00 -2.15 -0.09", "Se -1.66 2.72 1.70", "Se 1.66 2.72 1.70", "Se 0.00 -0.16 -1.59", "Se 1.62 -3.01 1.64", "Se -1.62 -3.01 1.64", "Se 3.31 -0.18 1.69", "Se -3.31 -0.18 1.69"]}, {"charge": -1, "method": "HSE06", "net_spin_μB": 0, "structure": "One Br lies 0.63 Å outwards and 0.28 Å sideways from a site of Se, with 3 W at 2.72 (×2) and 3.22 Å.", "Bader_charges_e": ["Br -0.49"], "one_electron_levels_in_the_gap_eV": {"HSE06": ["1.03: filled, 60% on W, 29% on Se, 11% on Br", "1.98: empty, 65% on W, 32% on Se"], "r²SCAN+rVV10 with spin–orbit coupling": ["0.79 (×2): filled", "1.28 (×2): empty"]}, "charge_correction_eV": 0.76, "nearest_atoms": ["Br 0.00 0.00 2.30", "W -0.26 -1.56 0.09", "W 1.22 1.01 0.09", "W -1.83 1.06 -0.13", "Se 1.39 -2.72 1.68", "Se 3.05 0.16 1.68", "Se -1.88 2.92 1.61", "Se -3.47 0.17 1.61", "Se 1.37 2.98 1.67", "Se -1.89 -2.68 1.67", "Se -0.23 0.13 -1.77"], "next_states_found": [{"higher_by_eV": {"HSE06": 0.0}, "net_spin_μB": 0, "structure": "One Br lies 0.48 Å outwards from a site of Se, with 3 W at 2.71 Å. Of the host's atoms, these have drawn together: W–W from 3.29 to 2.93 Å (×3)."}, {"higher_by_eV": {"HSE06": 0.12}, "net_spin_μB": 2, "structure": "One Br lies 0.29 Å outwards and 0.16 Å sideways from a site of Se, with 3 W at 2.71 (×2) and 2.96 Å."}]}], "run_times": ["r²SCAN+rVV10 single point in our DFT code (48 atoms): 18 s on 4 vCPUs (AMD EPYC).", "r²SCAN+rVV10 rough relaxations of the search, up to eight in turn, in our DFT code, 18 runs (48 atoms): 29 to 7,040 s each on 4 vCPUs (AMD EPYC, Intel Xeon).", "relaxations with a learned potential, and not DFT (48 atoms): 7 s on one shared H100.", "relaxations with the learned potential PET-MAD, and not DFT (48 atoms): 51 s on 16 vCPUs (Intel Xeon).", "r²SCAN+rVV10 single point in our DFT code, 6 runs (108 atoms): 30 to 74 s each on 16 vCPUs (AMD EPYC).", "r²SCAN+rVV10 relaxation in our DFT code, 12 runs (108 atoms): 42 to 1,994 s each on 16 vCPUs (AMD EPYC, Intel Xeon).", "HSE06 single point in our DFT code (108 atoms): 14 s on one H200.", "HSE06 relaxation in our DFT code, 4 runs (108 atoms): 15 to 37 s each on one H100.", "HSE06 relaxation in our DFT code, 5 runs (108 atoms): 16 to 56 s each on one H200.", "HSE06 relaxation in our DFT code, 4 runs (108 atoms): 718 to 12,817 s each on 16 vCPUs (Intel Xeon).", "HSE06 search for a lower electronic state in our DFT code, 3 runs (108 atoms): 41 to 58 s each on one H200.", "r²SCAN+rVV10 search for a lower electronic state in our DFT code, 4 runs (108 atoms): 212 to 408 s each on 16 vCPUs (AMD EPYC).", "screened hybrid single point in our DFT code (108 atoms): 24 s on one H100.", "screened hybrid single point with a search for a lower electronic state in our DFT code, 2 runs (108 atoms): 39 to 100 s each on one H200.", "rev-vdW-DF2 single point in our DFT code (108 atoms): 27 s on 16 vCPUs (AMD EPYC).", "rev-vdW-DF2 relaxation with a search for a lower electronic state in our DFT code, 4 runs (108 atoms): 46 to 1,038 s each on 16 vCPUs (AMD EPYC, Intel Xeon).", "r²SCAN+rVV10 spin–orbit single point in our DFT code (108 atoms): 14 s on one H100.", "r²SCAN+rVV10 spin–orbit single point with a search for a lower electronic state in our DFT code, 2 runs (108 atoms): 19 to 44 s each on one H200.", "HSE06 search for a lower electronic state in our DFT code, 3 runs (108 atoms): 49 to 101 s each on one H100.", "screened hybrid single point with a search for a lower electronic state in our DFT code, 2 runs (108 atoms): 53 to 120 s each on one H100.", "r²SCAN+rVV10 spin–orbit single point with a search for a lower electronic state in our DFT code, 2 runs (108 atoms): 22 to 45 s each on one H100."]}